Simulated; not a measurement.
{"formula": "Sc3Mn2IrGe3", "space_group": "Amm2", "property": "relaxed structure and formation energy", "method": {"name": "r²SCAN", "program": "dft", "known_error": "On magnetic metals in our tests, it missed measured formation enthalpies by 0.08 eV per atom and volumes by 2% on average. Its competing phases and elements may have used any of our builds. Put on one zero, their energies agreed within 0.13 meV per atom in nine of ten, but about one magnetic run in fifty ended in another state."}, "notes": ["A learned potential took the relaxation's first steps, and DFT finished it. No distortion of lower symmetry was looked for, except any that an order of spins or orbitals brings, so the crystal may be unstable against one.", "The values with spin–orbit coupling rest on a further run, with no atom moved and the spins started along c. All the others leave it out.", "The hull is built from a list of measured and predicted phases of these elements, in the same method. Most of those were relaxed by a learned potential and then loosely by DFT, which in a few left the potential's cell as it was.", "In our tests the cohesive energies of 22 transition metals missed by 0.4 eV per atom on average, and a compound carries its elements' errors in proportion.", "The states at the Fermi level are averaged over about 0.1 eV.", "A label such as Sc1 counts that element's sites, in the structure's order.", "The formation energy is relative to hcp Sc (ferromagnetic in r²SCAN, unlike the real metal; the moments lower that metal by about 40 meV per Sc atom), antiferromagnetic δ-Mn (lower in r²SCAN than its usual form), fcc Ir and diamond Ge.", "Our list of phases has no other structure of this formula, so none was compared.", "r²SCAN can give a metal moments that are too large, or that the real one lacks, and can choose the wrong order."], "caution": "Some of these results are doubtful; see the notes after them.", "values": {"formation_energy_eV_per_atom": -0.815, "energy_above_hull_meV_per_atom": 0, "cohesive_energy_eV_per_atom": 4.96, "band_gap_eV": 0.0, "states_at_fermi_level_per_eV_per_atom": 0.44, "unenhanced_sommerfeld_coefficient_mJ_per_K2_per_mol_of_atoms": 1.03, "density_g_per_cm3": 7.1, "volume_Å3_per_atom": 17.02, "magnetic_order": "antiferromagnetic", "kind_of_order_is_decided_in_this_method": true, "net_moment_μB_per_formula_unit": 0.0, "formation_energy_with_spin_orbit_eV_per_atom": -0.813, "band_gap_with_spin_orbit_eV": 0.0, "states_at_fermi_level_with_spin_orbit_per_eV_per_atom": 0.44, "dimensions_of_bonding": 3, "is_polar": true, "nearest_neighbours_Å": {"Mn–Ge": 2.55, "Ir–Ge": 2.57, "Sc–Ge": 2.77}, "neighbours": {"Sc1": "5 Ge (4 at 2.81 and 1 at 2.90 Å), 2 Ir at 2.88 Å, 4 Mn at 3.25 Å and 4 Sc (2 at 3.29 and 2 at 3.56 Å)", "Sc2": "5 Ge (1 at 2.77, 2 at 2.81 and 2 at 2.85 Å), 4 Mn (2 at 3.08 and 2 at 3.11 Å), 2 Ir at 3.12 Å and 4 Sc (1 at 3.29, 2 at 3.45 and 1 at 3.56 Å)", "Mn": "4 Ge (2 at 2.55, 1 at 2.58 and 1 at 2.60 Å), 1 Ir at 2.74 Å, 1 Mn at 2.75 Å and 6 Sc (2 at 3.08, 2 at 3.11 and 2 at 3.25 Å)", "Ir": "4 Ge (2 at 2.57 and 2 at 2.58 Å), 2 Mn at 2.74 Å and 6 Sc (2 at 2.88 and 4 at 3.12 Å)", "Ge1": "4 Mn at 2.55 Å, 2 Ir at 2.58 Å and 3 Sc (2 at 2.77 and 1 at 2.90 Å)", "Ge2": "1 Ir at 2.57 Å, 2 Mn at 2.58 and 2.60 Å and 6 Sc (4 at 2.81 and 2 at 2.85 Å)"}, "shortest_distances_of_other_pairs_Å": {"Ge–Ge": 3.81}, "lowest_mixture_of_other_formulas": [{"formula": "ScMnGe", "space_group": "Pnma", "share_of_atoms": 0.667, "formation_energy_eV_per_atom": -0.687, "structure_is_by_analogy": true}, {"formula": "ScIrGe", "space_group": "Pnma", "share_of_atoms": 0.333, "formation_energy_eV_per_atom": -1.035, "structure_is_from": "the Materials Project"}], "energy_above_that_mixture_meV_per_atom": -13}, "structure": {"cell": {"a": 4.021, "b": 11.581, "c": 6.58}, "sites": [["Sc", "2a", 0, 0, 0], ["Sc", "4d", 0, 0.2057, 0.3455], ["Mn", "4e", 0.5, 0.1188, 0.6728], ["Ir", "2b", 0.5, 0, 0.3136], ["Ge", "2a", 0, 0, 0.5594], ["Ge", "4e", 0.5, 0.167, 0.0555]], "relaxed_in": "r²SCAN", "before_relaxation": {"source": "a calculated one from the Open Quantum Materials Database", "space_group": "Amm2", "cell": {"a": 3.95, "b": 11.462, "c": 6.635}, "sites": [["Sc", "2a", 0, 0, 0], ["Sc", "4d", 0, 0.205, 0.3595], ["Mn", "4e", 0.5, 0.1183, 0.6904], ["Ir", "2b", 0.5, 0, 0.3332], ["Ge", "2a", 0, 0, 0.5829], ["Ge", "4e", 0.5, 0.1682, 0.0665]]}}, "notes_on_the_results": {"notes": ["In its magnetic order, a distortion shifts atoms by up to 0.03 Å, which is averaged out in the structure that is given."]}, "run_times": {"relaxation_and_ground_state": ["The learned potential PET-OMat, first guess at the structure, which DFT may not use (9 atoms): 9 s on 4 vCPUs (AMD EPYC).", "r²SCAN single point, 5 runs (9 atoms, spin-polarised): from 16 s (60 k-points) to 32 s (324 k-points, light settings) on 4 vCPUs (AMD EPYC), summing to 2.2 min.", "r²SCAN single point, 14 runs (spin-polarised): from 11 s (9 atoms, 224 k-points, light settings) to 2.0 min (36 atoms, 162 k-points) on 16 vCPUs (AMD EPYC), summing to 8.0 min.", "r²SCAN relaxation, 5 runs (spin-polarised, 6 steps): from 23 s (9 atoms, 288 k-points) to 2.3 min (36 atoms, 84 k-points) on 16 vCPUs (AMD EPYC), summing to 5.0 min.", "r²SCAN single point with band energies (36 atoms, 162 k-points, bands at 94 k-points, spin-polarised): 4.7 min on 16 vCPUs (AMD EPYC).", "r²SCAN single point with density of states (36 atoms, 32 k-points, 256-point k-mesh for the density of states, spin-polarised): 93 s on 16 vCPUs (AMD EPYC).", "r²SCAN+SOC single point with density of states (36 atoms, 32 k-points, 256-point k-mesh for the density of states): 4.4 min on 16 vCPUs (AMD EPYC).", "Together these used 6.5 vCPU-hours."]}}